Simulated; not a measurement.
{"formula": "Ca2Ir2Sn", "space_group": "Immm", "property": "electric field gradients and quadrupole couplings", "method": {"name": "r²SCAN", "program": "dft", "known_error": "These runs use's own PAW data, which differ from the ground state's."}, "notes": ["The gradients are for atoms at rest. Vzz is the tensor's principal value of largest size. A coupling is the size of eQVzz/h, for the isotope's tabulated quadrupole moment Q (Stone, IAEA, INDC(NDS)-0833, 2021).", "Spin–orbit coupling is left out, which can move the gradients at and beside Ir and Sn. In our tests it moved some heavy elements' by next to nothing, and Bi's in Bi₂Se₃ by over half."], "caution": "Some of these results are doubtful; see the notes after them.", "structure": {"cell": {"a": 4.206, "b": 5.828, "c": 9.043}, "sites": [["Ca", "4i", 0, 0, 0.295], ["Ir", "4g", 0, 0.2872, 0], ["Sn", "2b", 0, 0.5, 0.5]], "relaxed_in": "r²SCAN", "starting_structure": "a calculated one from the Alexandria database"}, "values": {"sites": {"Ca": {"Vzz_1e21_V_per_m2": -3.47, "asymmetry": 0.6, "isotope": "43Ca", "quadrupole_coupling_size_MHz": 3.42, "highest_NQR_line_MHz": 0.705}, "Ir": {"Vzz_1e21_V_per_m2": -20.7, "asymmetry": 0.05, "Vzz_axis": "along b (towards a neighbouring Ir)", "isotope": "191Ir", "quadrupole_coupling_size_MHz": 408, "highest_NQR_line_MHz": 204}, "Sn": {"Vzz_1e21_V_per_m2": 23.0, "asymmetry": 0.74}}}, "ground_state": {"method": "r²SCAN", "program": "dft", "energy_above_hull_meV_per_atom": 51, "magnetic_order": "none"}, "notes_on_the_results": {"notes": ["By Löwdin's projections in the DFT code, Ir's d orbitals hold 8.18 electrons, and dxy + dx²−y² − (dxz + dyz)/2 − dz² is +0.28, with z along the axis of Vzz. These counts move charge from anions to cations, so they compare only between sites with like neighbours, and to about 0.03 electron. A positive imbalance makes Vzz more positive, but uneven p orbitals, which aren't counted, often outweigh it.", "The gradient at Ir is less sure than the known error says.", "At Ca and Sn, a coarser mesh of k-points may change the gradient by up to a quarter, or by 0.04 × 10²¹ V/m² where it is small.", "The remaining notes are on the crystal's structure and ground state.", "The crystal lies 51 meV per atom above another structure of this formula, one built by analogy with a form of Ca₂Ir₂Si, in space group C2/c."]}, "run_times": {"this_property": ["r²SCAN single point with electric field gradients (5 atoms, 3,645 k-points): 50 s on 4 vCPUs (Intel Xeon).", "r²SCAN single point with electric field gradients on a coarser k-mesh as a check (5 atoms, 1,728 k-points): 50 s on 4 vCPUs (Intel Xeon).", "r²SCAN single point (5 atoms, 864 k-points): 26 s on 4 vCPUs (Intel Xeon).", "Together these used 8.4 vCPU-minutes."]}}